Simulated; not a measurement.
{"formula": "EuBe13", "space_group": "Fm-3c", "property": "electric field gradients and quadrupole couplings", "method": {"name": "r²SCAN", "program": "dft", "known_error": "In our tests on 74 crystals, none a known magnet or with a U, 83 quadrupole couplings lay typically 10% from the measured ones, but small ones can be far off, and in four salts with nearly degenerate d orbitals Fe's Mössbauer splittings were mostly 1.6 to 3 times too large."}, "notes": ["The gradients are for atoms at rest. Vzz is the tensor's principal value of largest size. A coupling is the size of eQVzz/h, for the isotope's tabulated quadrupole moment Q (Stone, IAEA, INDC(NDS)-0833, 2021). A site's number counts its element's sites in the structure's order.", "Spin–orbit coupling is left out, which can move the gradients at and beside Eu. In our tests it moved some heavy elements' by next to nothing, and Bi's in Bi₂Se₃ by over half.", "The gradients are those of the magnetic state, whose order, uneven filling of the orbitals or slight distortion can give a site a gradient or an asymmetry that the structure's symmetry forbids. Where it makes a site's atoms differ, the largest is given. An NQR line leaves out the hyperfine field of that order, which would split it.", "The remaining notes are on the crystal's structure and ground state.", "r²SCAN puts Eu's filled 4f levels too high, which narrows the gap of a compound of divalent Eu or closes it, and its volume can be 5% too small. It also binds trivalent Eu too weakly, by about 0.6 eV for each Eu atom beyond its usual error, in our test against measurement.", "r²SCAN can choose the wrong magnetic order in a metal."], "values": {"sites": {"Eu": {"Vzz_1e21_V_per_m2": 0.0}, "Be1": {"Vzz_1e21_V_per_m2": 0.0}, "Be2": {"Vzz_1e21_V_per_m2": 0.17, "asymmetry": 0.44, "Vzz_axis": "at 45° to its shortest bond (to Be)", "isotope": "9Be", "quadrupole_coupling_size_MHz": 0.213, "highest_NQR_line_MHz": 0.11}}}, "structure": {"cell": {"a": 10.291}, "sites": [["Eu", "8a", 0.25, 0.25, 0.25], ["Be", "8b", 0, 0, 0], ["Be", "96i", 0, 0.1125, 0.1761]], "relaxed_in": "r²SCAN", "starting_structure": "a calculated one from the Materials Project"}, "ground_state": {"method": "r²SCAN", "program": "dft", "energy_above_hull_meV_per_atom": 0, "magnetic_order": "ferromagnetic"}, "run_times": {"this_property": ["r²SCAN single point with electric field gradients, 2 runs (28 atoms, spin-polarised): 13 s (6×6×6 k-mesh) and 16 s (7×7×7 k-mesh) on 16 vCPUs (AMD EPYC)."]}}